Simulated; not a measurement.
{"formula": "YIn3S6", "space_group": "P2_1/m", "property": "Seebeck coefficient against doping and temperature", "of": {"carriers": "holes"}, "method": {"name": "Boltzmann equation at a constant relaxation time, on HSE06's bands with spin–orbit coupling, as our own script fitted them to its levels and r²SCAN's", "program": "The DFT code and BoltzTraP2 26.3.1", "known_error": "In our only tests with gaps over 1 eV in r²SCAN, on three oxides and TiCoSb, whose gaps reach 2.2 eV, it fell short of all 14 measured coefficients, typically by a third. Our checks add no k-points between the lines that a note describes, so a value can occasionally be off by several times what they show, above all where many bands cross near an edge, as in a supercell."}, "notes": ["Each mass is that of one parabolic band with as many holes and the same conductivity or Seebeck coefficient.", "The values without an axis are for grains of all orientations side by side. In so low a symmetry the axes are the conductivity's principal ones, which are found anew at each doping and temperature.", "While one sign of carrier conducts, the coefficient depends on how the relaxation time changes with energy, and not on its length. The second set of values has scattering in proportion to the density of states, which in doped crystals missed measurements by more, nearly always falling short, and sometimes had the wrong sign.", "The highest power factor is sought among the dopings of 10¹⁷ to 10²¹ per cm³ that give the coefficient the carriers' own sign, and leave the Fermi level within 0.5 eV of the gap.", "Doping only moves the Fermi level in the static crystal's bands, which is crude at 10²¹ per cm³. Phonon drag and polarons are left out, and whether the crystal can be so doped or so heated isn't calculated.", "The remaining notes are on the crystal's structure and ground state.", "The gap in r²SCAN is typically 20 to 30% too narrow, by our tests."], "values": {"net_doping_per_cm3": [1e+18, 1e+19, 1e+20, 1e+21], "seebeck_coefficient_microvolt_per_K": {"300 K": [604, 406, 214, 47], "600 K": [671, 473, 276, 83], "900 K": [707, 509, 311, 117]}, "seebeck_coefficient_with_scattering_by_density_of_states_microvolt_per_K": {"300 K": [556, 359, 172, 27], "600 K": [637, 439, 243, 59], "900 K": [676, 478, 280, 87]}, "seebeck_coefficient_by_axis_microvolt_per_K": {"best conducting": {"300 K": [603, 406, 214, 49], "600 K": [673, 475, 278, 86], "900 K": [709, 511, 313, 119]}, "second": {"300 K": [606, 409, 216, 40], "600 K": [667, 469, 270, 70], "900 K": [698, 500, 301, 103]}, "third": {"300 K": [589, 391, 199, 77], "600 K": [685, 487, 292, 124], "900 K": [743, 545, 349, 166]}}, "conductivity_over_relaxation_time_1e18_per_ohm_m_s": {"300 K": [0.021, 0.21, 2.0, 15], "600 K": [0.016, 0.16, 1.6, 12], "900 K": [0.013, 0.13, 1.2, 9.8]}, "conductivity_over_relaxation_time_by_axis_1e18_per_ohm_m_s": {"best conducting": {"300 K": [0.032, 0.31, 3.0, 22], "600 K": [0.025, 0.25, 2.4, 19], "900 K": [0.02, 0.2, 1.9, 15]}, "second": {"300 K": [0.026, 0.26, 2.5, 18], "600 K": [0.02, 0.2, 2.0, 14], "900 K": [0.016, 0.15, 1.5, 11]}, "third": {"300 K": [0.0043, 0.043, 0.39, 2.7], "600 K": [0.0033, 0.033, 0.32, 2.7], "900 K": [0.0029, 0.029, 0.29, 2.6]}}, "fermi_level_below_the_valence_band_top_eV": {"300 K": [-0.12, -0.06, 0.01, 0.13], "600 K": [-0.3, -0.18, -0.05, 0.11], "900 K": [-0.49, -0.31, -0.13, 0.09]}, "conductivity_mass_in_electron_masses": {"300 K": [1.4, 1.4, 1.4, 1.9], "600 K": [1.7, 1.7, 1.8, 2.4], "900 K": [2.2, 2.2, 2.3, 2.9]}, "seebeck_mass_in_electron_masses": {"300 K": [2.4, 2.3, 2.3, 1.6], "600 K": [2.0, 2.0, 1.9, 1.4], "900 K": [1.7, 1.7, 1.7, 1.5]}, "highest_power_factor_over_relaxation_time_1e10_W_per_m_K2_s": {"300 K": 9.7, "600 K": 15, "900 K": 17}, "doping_at_that_power_factor_per_cm3": {"300 K": 2e+20, "600 K": 3e+20, "900 K": 4e+20}, "seebeck_coefficient_at_that_power_factor_microvolt_per_K": {"300 K": 163, "600 K": 185, "900 K": 190}, "gap_of_these_bands_eV": 1.98}, "structure": {"cell": {"a": 10.85, "b": 3.852, "c": 11.221, "beta": 111.95}, "sites": [["Y", "2e", 0.2019, 0.25, 0.051], ["In", "2e", 0.334, 0.25, 0.4387], ["In", "2e", 0.5962, 0.25, 0.1692], ["In", "2e", 0.9824, 0.25, 0.7048], ["S", "2e", 0.1049, 0.25, 0.4515], ["S", "2e", 0.2396, 0.25, 0.7976], ["S", "2e", 0.5616, 0.25, 0.3961], ["S", "2e", 0.5895, 0.25, 0.9283], ["S", "2e", 0.7606, 0.25, 0.7449], ["S", "2e", 0.9631, 0.25, 0.101]], "relaxed_in": "r²SCAN", "starting_structure": "a calculated one from the Alexandria database"}, "ground_state": {"method": "r²SCAN", "program": "dft", "energy_above_hull_meV_per_atom": 34, "magnetic_order": "none"}, "notes_on_the_results": {"notes": ["The bands are r²SCAN's, corrected by a fit to HSE06's own levels at 36 k-points. Near the edges the fit misses a point that is left out of it by about 5 meV, on average.", "The bands have a gap of 1.98 eV, against a gap of 1.58 eV in r²SCAN with spin–orbit coupling.", "Within 0.3 eV of their top, the valence bands have maxima at a point near k = (0.5, 0.18, 0) (2 valleys) and at a point near k = (0.5, 0.08, −0.5) (2 valleys, 0.29 eV lower). Here k is in the reciprocal axes of the conventional cell. Valleys with a barrier of under 15 meV between them count as one. Where two bands cross, the interpolation can make the crossing look like a valley.", "The sums count the calculated bands' states within 1.2 eV of the band edges, with BoltzTraP2's limit on the Fermi function's argument (fd._FD_XMAX) set to 60. For the second set, our script finds the mean squared velocity at each energy in bins of 0.005 meV, on up to eight randomly shifted k-meshes.", "BoltzTraP2 interpolated the bands from 425 k-points that symmetry leaves distinct, and misses further points near the edges by about 1 meV. The crystal's lattice planes lie up to 10.4 Å apart, so each k-point near a band edge was put on a line of 12 across the zone, at right angles to those planes. As a check, the sums were repeated with lines of half as many, and with a Fourier series that is smoother from one line to the next, each time with other random shifts. That changes the given tables of Seebeck coefficients and conductivities by 2% or less, with a coefficient's size taken as at least 86 μV/K and at most 500."]}, "run_times": {"this_property": ["r²SCAN+SOC single point with band energies, 7 runs (20 atoms, 24 k-points): from 10 s (bands at 6 k-points) to 63 s (bands at 30 k-points) on 16 vCPUs, summing to 3.8 min.", "Gaussian-process model of a hybrid's correction to the bands, 3 runs: 1 to 2 s each on 4 vCPUs (Intel Xeon), summing to 5 s.", "HSE06+SOC single point with band energies, 4 runs (20 atoms, 15 k-points, light settings): from 66 s to 3.5 min (both of those: bands at 9 k-points) on 32 vCPUs, summing to 8.9 min.", "r²SCAN+SOC single point with band energies, 3 runs (20 atoms, 24 k-points, bands at 82 k-points): 3.0 to 3.4 min each on 16 vCPUs (Intel Xeon), summing to 9.5 min.", "BoltzTraP2, band interpolation and Boltzmann transport, 3 runs (20 atoms, 15 bands): from 9 s (425 irreducible k-points) to 12 s (284 irreducible k-points) on 4 vCPUs (AMD EPYC), summing to 32 s.", "BoltzTraP2, band interpolation and search for valleys (20 atoms, 15 bands, 185 irreducible k-points): 4 s on 4 vCPUs (AMD EPYC).", "Together these used 8.3 vCPU-hours."]}}